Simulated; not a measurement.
{"formula": "GaAlP2", "space_group": "I-42d", "property": "point defect", "of": {"defect": "Si on Al's site"}, "method": {"name": "r²SCAN supercell at one k-point, searched from several starting structures in PBEsol, corrected for its size, and set against HSE06's band edges", "program": "VASP 6.6.1, with our DFT code for the band edges and the permittivity, and pydefect 0.10.1 for the correction", "known_error": "Twenty donors' levels were 0.15 eV from measured ones on average, but the seven deeper than 0.1 eV were 0.4 off and the worst 1.4; formation energies were 0.5 eV off for Schottky and Frenkel pairs, nearly all in halides, and a like calculation of neutral oxygen vacancies was 0.8 eV off."}, "notes": ["Charges from +1 to −1 were calculated, in a supercell of 48 atoms whose images lie 10.2 Å apart. There, at one mean-value k-point, away from Γ, VASP relaxed twelve defect structures with PBEsol, and then, with r²SCAN, the best at each charge that the defect held. A relaxation stops, often at its first step in the second functional, once it is predicted to gain under 4 meV more in the first or 8 meV in the second, and that gain is counted. One that runs out of steps may have up to 50 meV left. The size correction (after Kumagai and Oba) uses a static permittivity of 10.4.", "Only the nearest neighbours are listed, so longer bonds may be left out.", "The remaining notes are on the crystal's structure and ground state.", "The gap in r²SCAN is typically 20 to 30% too narrow, by our tests."], "caution": "Some of these results are doubtful; see the notes after them.", "structure": {"cell": {"a": 5.465, "c": 10.935}, "sites": [["Ga", "4a", 0, 0, 0], ["Al", "4b", 0, 0, 0.5], ["P", "8d", 0.2496, 0.25, 0.125]], "relaxed_in": "r²SCAN", "starting_structure": "a calculated one from the Alexandria database"}, "values": {"host_band_gap_eV": 2.28, "stable_charges": [1, 0], "transition_levels": [{"charges": "+1/0", "above_valence_band_eV": 2.24, "below_conduction_band_eV": 0.05, "kind": "shallow donor"}], "formation_energy_with_fermi_level_at_valence_band_top_eV": {"+1": -1.12, "0": 1.12, "-1": 3.85}, "formation_energy_with_fermi_level_in_mid_gap_eV": 0.02, "growth_for_these_energies": {"favours_the_defect": "most", "chemical_potentials_from_elements_at_0_K_eV": {"Si": 0.0, "Al": -1.13}, "in_equilibrium_with": ["solid AlP from the Materials Project", "solid SiP from the Materials Project"]}}, "ground_state": {"method": "r²SCAN", "program": "our DFT code", "energy_above_hull_meV_per_atom": 4, "magnetic_order": "none"}, "notes_on_the_results": {"notes": ["Aligned by the mean electrostatic potential, HSE06's valence-band top lies 0.29 eV below r²SCAN's, and its conduction-band bottom 0.08 eV above r²SCAN's, whose gap is 1.92 eV with the supercell's settings. Unless it is said below, a deep level stays put while those edges move, so its depth changes by that edge's shift.", "The level (+1/0) is shallow: no deeper state of its electron was found by a search that began in PBEsol, and a hydrogen-like model with a calculated band mass of 0.36 free-electron masses binds it by roughly 0.046 eV. No negative state was found to be stable in the gap (though the crossing (+1/−1) lies only 0.20 eV inside the conduction band).", "At a charge of +1, it has 4 P at 2.29 Å, where Al had 4 P at 2.37 Å.", "At a charge of −1 it or the atoms near it can rearrange, but the best such structure that was found misses being stable by 0.45 eV where it comes nearest: it has 3 P at 2.28 Å, where Al had 4 P at 2.37 Å (of which 1 P is now 3.42 Å away), and lies 1.2 Å off the site.", "These energies put the crystal 4 meV per atom above its competing phases of other formulas, which is within the functional's error, so it is taken as level with them, which narrows the chemical potentials' range or fixes them.", "With the Fermi level less than 1.12 eV above the valence-band top its energy is below zero, so it would form until it had pushed the Fermi level back.", "Another form of this crystal is 1 meV per atom lower, so this one may be unstable to a distortion that this supercell can't hold."]}, "run_times": {"this_property": ["Our DFT code, r²SCAN single point (8 atoms, 75 k-points): 6 s on 4 vCPUs (AMD EPYC).", "Our DFT code, HSE06 single point with band energies (8 atoms, 75 k-points, bands at 3 k-points): 28 s on 16 vCPUs (AMD EPYC).", "Our DFT code, r²SCAN single point with band energies (8 atoms, 147 k-points, bands at 4 k-points): 9 s on 4 vCPUs (AMD EPYC).", "Our DFT code, r²SCAN DFPT Γ-point phonons, permittivity and Born charges with their ground state (8 atoms, 5×5×5 k-mesh, further k-points of its own for the field's response): 27 s on 16 vCPUs (AMD EPYC).", "pydefect, finite-size charge corrections, 11 runs: 2 s each on 4 vCPUs (AMD EPYC), summing to 22 s.", "Its runs, timed or not, include those on the perfect crystal, and any on an element, but not those behind its hull of competing phases."]}}